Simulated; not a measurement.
{"formula": "Ni2HfAl", "space_group": "Fm-3m", "property": "relaxed structure and ground state", "method": {"name": "r²SCAN+rVV10", "program": "dft", "spin_orbit_shift_from": {"band gap": "r²SCAN+rVV10+SOC", "formation energy": "r²SCAN+rVV10+SOC"}, "in_general": "The crystal is relaxed with density functional theory in a plane-wave PAW code, using r²SCAN+rVV10, with spin. That is r²SCAN, a meta-GGA functional, with the nonlocal rVV10 term for dispersion forces. DFT starts from a learned potential's guess (PET-MAD or PET-OMat) where that lies near the starting structure, and from the starting structure too where the guess goes far. A few collinear magnetic orders are tried wherever a moment survives, and the relaxation keeps the starting symmetry unless such an order lowers it. All this is at 0 K, for perfectly ordered crystals, without zero-point energy, spin–orbit coupling or a Hubbard U.", "caveats": ["In tests, the formation energies of hafnium's oxides and nitrides differed by up to 0.07 eV per atom between programs that used the same functional."]}, "structure": {"cell": {"a": 6.025}, "sites": [["Ni", "8c", 0.25, 0.25, 0.25], ["Hf", "4a", 0, 0, 0], ["Al", "4b", 0.5, 0.5, 0.5]], "relaxed_in": "r²SCAN+rVV10", "starting_structure": "a calculated one from the Materials Project", "before_relaxation": {"space_group": "Fm-3m", "cell": {"a": 6.03}, "sites": [["Ni", "8c", 0.25, 0.25, 0.25], ["Hf", "4a", 0, 0, 0], ["Al", "4b", 0.5, 0.5, 0.5]]}}, "values": {"volume_Å3_per_atom": 13.67, "density_g_per_cm3": 9.8, "formation_energy_eV_per_atom": -0.634, "cohesive_energy_eV_per_atom": 5.7, "band_gap_eV": 0.0, "formation_energy_with_spin_orbit_eV_per_atom": -0.638, "band_gap_with_spin_orbit_eV": 0.0, "magnetic_order": "none"}, "notes_on_the_results": {"notes": ["Relaxed Ni₂HfAl: space group Fm-3m, 4 atoms in the primitive cell, 13.67 Å³ per atom, 9.80 g/cm³", "Neighbours: Ni has 4 Al at 2.61 Å, 4 Hf at 2.61 Å and 6 Ni at 3.01 Å. Hf has 8 Ni at 2.61 Å and 6 Al at 3.01 Å. Al has 8 Ni at 2.61 Å and 6 Hf at 3.01 Å.", "Formation energy: −0.634 eV per atom, from ferromagnetic fcc Ni (space group Fm-3m), hcp Hf (space group P6_3/mmc) and fcc Al (space group Fm-3m).", "Cohesive energy: 5.70 eV per atom, from free atoms. The elements' own are Ni 4.91, Hf 6.69, Al 3.74. The calculated values leave out spin–orbit coupling, which lowers the cohesive energy of this crystal by 0.13 eV per atom, to 5.57. That estimate combines the change in its formation energy with those in the elements' own cohesive energies.", "Magnetism: no moments. No lower state came from starting with parallel or opposed spins.", "Band gap (r²SCAN+rVV10): none, so it is a metal. The density of states at the Fermi level, averaged over about 0.1 eV, is 0.67 per eV per atom.", "In r²SCAN+rVV10 it is a metal with spin–orbit coupling and without it. The coupling lowers the density of states at the Fermi level by 0.02 per eV per atom, to 0.65.", "In r²SCAN+rVV10 the coupling lowers the formation energy by 0.004 eV per atom, to −0.638."]}, "run_times": {"this_calculation": ["r²SCAN+rVV10 single point, 15 runs: from 3 s (4 atoms, 8×8×8 k-mesh, light settings) to 9 s (8 atoms, 256 k-points, spin-polarised, light settings) on 4 vCPUs (AMD EPYC), summing to 88 s.", "r²SCAN+rVV10 relaxation (4 atoms, 9×9×9 k-mesh, 5 steps): 4 s on 4 vCPUs (AMD EPYC).", "r²SCAN+rVV10 relaxation (4 atoms, 16×16×16 k-mesh, 4 steps): 7 s on 16 vCPUs (AMD EPYC).", "r²SCAN+rVV10 single point with band energies (4 atoms, 9×9×9 k-mesh, bands at 145 k-points): 5 s on 4 vCPUs (AMD EPYC).", "r²SCAN+rVV10 single point with density of states (4 atoms, 14×14×14 k-mesh): 5 s on 4 vCPUs (AMD EPYC).", "r²SCAN+rVV10+SOC single point with density of states (4 atoms, 14×14×14 k-mesh): 7 s on 16 vCPUs (AMD EPYC).", "Together these used 11 vCPU-minutes."]}}